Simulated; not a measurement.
{"formula": "C6H4F8N2P4", "space_group": "P-1", "property": "spin–orbit splittings at the band edges", "method": {"name": "r²SCAN with spin–orbit coupling", "program": "dft", "known_error": "In our tests on 11 semiconductors with no atom heavier than tellurium, r²SCAN's split-off energies were typically 5% under the measured ones (in Carrier and Wei, arXiv:cond-mat/0403409), while its gaps are usually too narrow, and its spin splittings have had only one test against measurement (Sakano et al., arXiv:1205.3005)."}, "notes": ["The bands, and so the gap, were made self-consistent with spin–orbit coupling, with no atom moved.", "The crystal has an inversion, which with time reversal keeps every level twofold, so no band's spins are split.", "Coordinates of k are in the reciprocal axes of the conventional cell.", "The remaining notes are on the crystal's structure and ground state.", "In a crystal of molecules, the gap in r²SCAN+rVV10 was typically 35 to 45% narrower than by G₀W₀ in our tests."], "values": {"r²SCAN_gap_without_the_coupling_eV": 4.35, "r²SCAN_gap_with_the_coupling_eV": 4.35, "valence_top_at": "zone-boundary point k = (0, 0.5, 0.5)", "conduction_bottom_at": "near k = (0, 0.08, −0.08)", "valence_spin_splitting_meV": 0, "valence_spin_splitting_coefficient_α_eV_Å": 0, "conduction_spin_splitting_meV": 0, "conduction_spin_splitting_coefficient_α_eV_Å": 0}, "structure": {"cell": {"a": 7.28, "b": 8.64, "c": 10.063, "alpha": 83.9, "beta": 87.26, "gamma": 88.91}, "sites": [["C", "2i", 0.0126, 0.1389, 0.059], ["C", "2i", 0.1158, 0.876, 0.0366], ["C", "2i", 0.1284, 0.0137, 0.0955], ["C", "2i", 0.3325, 0.49, 0.5736], ["C", "2i", 0.4085, 0.3609, 0.5189], ["C", "2i", 0.4243, 0.6303, 0.5541], ["H", "2i", 0.0223, 0.2473, 0.1032], ["H", "2i", 0.231, 0.0219, 0.1681], ["H", "2i", 0.2034, 0.4802, 0.6312], ["H", "2i", 0.3674, 0.7319, 0.5964], ["P", "2i", 0.1569, 0.1786, 0.4196], ["P", "2i", 0.2052, 0.6223, 0.2128], ["P", "2i", 0.3336, 0.0791, 0.6648], ["P", "2i", 0.4277, 0.7109, 0.9743], ["N", "2i", 0.2425, 0.7508, 0.0751], ["N", "2i", 0.3089, 0.2168, 0.534], ["F", "2i", 0.0151, 0.551, 0.1768], ["F", "2i", 0.0346, 0.3335, 0.4156], ["F", "2i", 0.1119, 0.7383, 0.3096], ["F", "2i", 0.2771, 0.2363, 0.2873], ["F", "2i", 0.3266, 0.6681, 0.8464], ["F", "2i", 0.3142, 0.1844, 0.7848], ["F", "2i", 0.4697, 0.885, 0.9145], ["F", "2i", 0.4463, 0.9278, 0.3379]], "relaxed_in": "r²SCAN+rVV10", "starting_structure": "a measured one from the Crystallography Open Database"}, "ground_state": {"method": "r²SCAN+rVV10", "program": "dft", "energy_above_hull_meV_per_atom": 216, "magnetic_order": "none"}, "notes_on_the_results": {"notes": ["Without the coupling, neither edge is a threefold level that lies clear of the other bands, so no split-off energy is given.", "The remaining notes are on the crystal's structure and ground state.", "Its volume ends 7% smaller than in the measured structure from which it began. The calculation leaves out thermal and zero-point expansion."]}, "run_times": {"this_property": ["r²SCAN single point, 2 runs (48 atoms): 4 s (18 k-points) and 12 s (72 k-points) on 16 vCPUs (AMD EPYC).", "r²SCAN single point with band energies, 3 runs (48 atoms, 18 k-points): from 11 s (bands at 51 k-points) to 90 s (bands at 95 k-points) on 16 vCPUs, summing to 2.1 min.", "r²SCAN+SOC single point with band energies (48 atoms, 18 k-points, with a search for the band edges over many further k-points): 36 s on 16 vCPUs (Intel Xeon).", "Together these used 47 vCPU-minutes."]}}